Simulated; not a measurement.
{"subject": "Diffusion of one Ge adatom on Ir(110)", "series": ["Adatoms on Ir(110), in which the adatom changes", "Ge adatoms on metals' fcc (110) faces, in which the substrate's metal changes"], "substrate": "The cell has Ir₈₄ and one adatom, in 10.83 × 11.49 Å at 90°, and is 23.6 Å high. It was cut from the fcc crystal (a = 3.830 Å in PBEsol), with close-packed rows along x, and its lowest 36 atoms are held. The clean slab was relaxed in each semilocal method, also from one random shake, which found nothing lower by over 0.02 eV. No other reconstruction was tried, whatever the real face does.", "method": {"PBEsol": "Plane-wave PAW in the DFT code, with a cutoff of 420 eV (the middle of a smooth one), 3 × 3 k-points centred on Γ, Gaussian smearing of 0.15 eV extrapolated to zero, and a dipole correction. Sites and saddles were run without spin, unless a test of each found a lower magnetic state. Each site and saddle is converged to 0.03 eV/Å on DFT's own forces, and each saddle's DFT curvature along its path is negative or nearly zero, unless a doubt says otherwise. Forces had an SCF tolerance of 1e-6 eV an atom, which is looser than the default. Each energy had the default, and the program's search for lower electronic states. In a magnetic slab that search keeps the order of the slab's moments.", "r²SCAN+rVV10": "Converged in the same way at its own lattice constant (+0.1%), with a cutoff of 570 eV. Its points began at PBEsol's, and it had no search of its own for other sites or paths.", "RPBE": "Converged in the same way at its own lattice constant (+1.5%), with a cutoff of 420 eV. Its points began at PBEsol's, and it had no search of its own for other sites or paths.", "search": "The learned potential PET-MAD-S v1.6.0 and then PET-OMAD-S v1.0.0, corrected to this case's 21 PBEsol points, proposed the structures. From 9 unlike places it found 2 sites and traced 2 paths between sites, and 2 exchanges with one surface atom, of which DFT followed the lowest if it came within about 0.6 eV of the hops. Every energy here is DFT's, but which sites a saddle joins, and the stability of each point in other directions, rest on that corrected potential.", "left_out": "The energies have no zero-point or thermal part, and no spin–orbit coupling. The cell is neutral, and the surface has no defects but those named."}, "known_errors": ["Against 87 measured barriers on flat faces, mostly of metals, r²SCAN+rVV10's median error is 26% (0.08 eV), more often too high than too low, which misses our mark of 20%. Between cases that share an adatom or a substrate and differ by over 0.1 eV, it has the right order in 169 of 186 pairs, with a mean error of 47% of the mean difference. The measurements have errors too, and those of different laboratories sometimes differ severalfold. On the 67 that all three have, the median errors are 25% in r²SCAN+rVV10, 26% in PBEsol and 19% in RPBE.", "Against 26 measured adsorption energies of metal atoms, nearly all on metals, r²SCAN+rVV10's median error is 26% (0.53 eV; always guessing the measured median gives 15%), and it binds too strongly in 21. That misses our mark of 10%.", "A harder search from other starts, begun on another potential, was made for 24 random cases of this sort. It changed none of 31 barriers by over 0.03 eV, and 2 more had a value in only one of the searches. Rearranged structures are only met by chance, and it met one over 0.1 eV below the usual search's lowest in 1 of those cases. In one its lowest site was 1.6 eV (20%) higher.", "In 15 random cases on flat metals, two more layers with a finer k-mesh and more vacuum changed barriers by a mean of 0.01 eV (2% of their mean size) and at most 0.03 eV, and adsorption energies by a mean of 0.04 eV (1% or less of their mean size) and at most 0.14 eV. In 1 case the larger cell gave no barrier. In one more the two cells' lowest sites were unlike structures, 2.8 eV apart.", "In 11 random cases on flat metals, a wider cell changed barriers by a mean of 0.01 eV (3% of their mean size) and at most 0.07 eV, and adsorption energies by a mean of 0.04 eV (1% of their mean size) and at most 0.11 eV. In one more the two cells' lowest sites were unlike structures, 1.1 eV apart."], "meanings": "An adsorption energy is from the clean slab and the free atom, and is negative where the atom binds. A barrier for hopping is the highest saddle on the lowest route that was found from the adatom's lowest site to a copy of it, less that site's energy. A structure counts as rearranged, and not as a site, if an atom of the slab has left its place, or if the adatom lies over 2 Å below where it would touch the slab from above (by covalent radii). In an exchange the adatom takes a surface atom's place, and that atom becomes the adatom. Its barrier also counts from the lowest site.", "doubts": ["Some of these results are doubtful; see the notes after them."], "energies_eV": {"barrier for hopping, in the easiest direction": {"PBEsol": 0.367, "r²SCAN+rVV10": 0.357, "RPBE": 0.294}, "barrier for hopping, in any other direction": {"PBEsol": 1.068, "r²SCAN+rVV10": 0.975, "RPBE": 0.811}, "barrier for exchange with a surface atom": {"PBEsol": 1.418, "r²SCAN+rVV10": 1.344, "RPBE": 1.207}, "adsorption energy": {"PBEsol": -6.369, "r²SCAN+rVV10": -6.209, "RPBE": -5.247}, "energy after an exchange, from the adatom's lowest site": {"PBEsol": 1.18}}, "agreement_between_methods": ["The barrier for hopping spans 0.073 eV among these 3 methods, or 22% of their mean size.", "The adsorption energy spans 1.122 eV among these 3 methods, or 19% of their mean size.", "Of the easiest hop and exchange, the easiest hop is lower in PBEsol, r²SCAN+rVV10 and RPBE.", "They agree on the sign of each energy that more than one of them gives."], "rates_per_second": {"about": "At 25, 100, 250 and 400 °C, for crossing one copy of that saddle from the site that its barrier counts from, by transition-state theory with no tunnelling or recrossing. Every method takes PBEsol's prefactors, which treat the adatom alone, on a held slab, as a quantum harmonic oscillator. The prefactors haven't been checked against measurements, and an error of 0.1 eV in a barrier changes a rate 49-fold at 25 °C and 5.6-fold at 400 °C.", "hopping, in the easiest direction": {"prefactor": "1.5e12, 1.5e12, 1.5e12, 1.5e12 (from vibrations of 2.3, 4.0 and 5.5 THz at the site, and 5.0 and 6.6 THz across the saddle)", "PBEsol": "9.4e5, 1.7e7, 4.4e8, 2.7e9", "r²SCAN+rVV10": "1.4e6, 2.3e7, 5.5e8, 3.2e9", "RPBE": "1.6e7, 1.6e8, 2.2e9, 9.5e9", "fastest_over_slowest": "17, 9.7, 5, 3.5"}, "hopping, in any other direction": {"prefactor": "1.6e12, 1.6e12, 1.6e12, 1.6e12 (from vibrations of 2.3, 4.0 and 5.5 THz at the site, and 4.6 and 7.0 THz across the saddle)", "PBEsol": "1.4e-6, 5.9e-3, 8.1e1, 1.6e4", "r²SCAN+rVV10": "5.2e-5, 1.1e-1, 6.4e2, 8.0e4", "RPBE": "3.1e-2, 1.8e1, 2.4e4, 1.3e6", "fastest_over_slowest": "2.2e4, 3.0e3, 3.0e2, 84"}, "exchange with a surface atom": {"prefactor": "1.5e12, 1.5e12, 1.5e12, 1.5e12 (assumed to be that for hopping in the easiest direction, so these rates may be tenfold off or more)", "PBEsol": "1.6e-12, 1.1e-7, 3.3e-2, 3.7e1", "r²SCAN+rVV10": "2.9e-11, 1.1e-6, 1.7e-1, 1.3e2", "RPBE": "5.9e-9, 7.5e-5, 3.6e0, 1.4e3", "fastest_over_slowest": "3.7e3, 7.1e2, 1.1e2, 38"}}, "routes_in_PBEsol": {"barrier for hopping, in the easiest direction": "The route runs along the close-packed rows. On the corrected potential the route has 1 move, of 2.7 Å, and advances by (-2.7, 0.0) Å.", "barrier for hopping, in any other direction": "The route runs across the close-packed rows. On the corrected potential the route has 1 move, of 3.8 Å, and advances by (0.0, -3.8) Å.", "barrier for exchange with a surface atom": "On the corrected potential the Ir atom that is pushed out ends 4.5 Å from where the adatom was, across the close-packed rows."}, "sites_and_saddles_in_PBEsol": {"lowest site": {"place": "a hollow of the trough", "nearest_neighbours_A": "1 Ir at 2.52, 4 Ir at 2.64", "height_over_the_clean_slab's_outermost_atom_A": 1.26, "most_displaced_atom_of_the_slab": "Ir, by 0.09 Å", "adatom's_Bader_charge_e": 0.37, "adatom's_Hirshfeld_moment_muB": 0.0, "change_in_the_work_function_eV": 0.01, "atoms_around_the_adatom_A": "Ge 0.00 0.00 0.00; Ir 0.00 0.00 -2.52; Ir 1.35 1.90 -1.22; Ir 1.35 -1.91 -1.22; Ir -1.36 1.90 -1.22; Ir -1.36 -1.90 -1.22; Ir 2.73 0.00 -2.44; Ir -2.74 0.00 -2.44"}, "saddle of the hop in the easiest direction": {"energy_over_the_lowest_site_eV": 0.367, "place": "a long bridge, in the trough", "nearest_neighbours_A": "2 Ir at 2.39, 2 Ir at 2.86", "height_over_the_clean_slab's_outermost_atom_A": 1.35, "most_displaced_atom_of_the_slab": "Ir, by 0.08 Å", "adatom's_Bader_charge_e": 0.5, "adatom's_Hirshfeld_moment_muB": 0.0, "change_in_the_work_function_eV": -0.06, "adatom's_rough_share_of_the_motion_along_the_path": 0.98, "atoms_around_the_adatom_A": "Ge 0.00 0.00 0.00; Ir 0.00 -1.99 -1.31; Ir 0.00 1.99 -1.31; Ir 1.36 0.00 -2.51; Ir -1.36 0.00 -2.51; Ir 2.73 1.94 -1.33; Ir 2.73 -1.94 -1.33; Ir -2.73 -1.94 -1.33; Ir -2.73 1.94 -1.33"}, "saddle of the hop in another direction": {"energy_over_the_lowest_site_eV": 1.068, "place": "a short bridge, on a row", "nearest_neighbours_A": "2 Ir at 2.36", "height_over_the_clean_slab's_outermost_atom_A": 1.91, "most_displaced_atom_of_the_slab": "Ir, by 0.12 Å", "adatom's_Bader_charge_e": 0.46, "adatom's_Hirshfeld_moment_muB": 0.0, "change_in_the_work_function_eV": -0.12, "adatom's_rough_share_of_the_motion_along_the_path": 1.0, "atoms_around_the_adatom_A": "Ge 0.00 0.00 0.00; Ir -1.45 0.09 -1.85; Ir 1.45 0.09 -1.85; Ir 0.00 -1.82 -3.10; Ir 0.00 2.01 -3.10; Ir 1.35 -3.74 -1.91; Ir -1.35 -3.74 -1.91"}, "saddle of the exchange": {"energy_over_the_lowest_site_eV": 1.418, "nearest_neighbours_A": "1 Ir at 2.38, 1 Ir at 2.46, 1 Ir at 2.61, 1 Ir at 2.72", "height_over_the_clean_slab's_outermost_atom_A": 0.62, "most_displaced_atom_of_the_slab": "Ir, by 1.79 Å, with its neighbours 1 Ge at 2.38, 1 Ir at 2.46, 1 Ir at 2.59, 1 Ir at 2.66, 1 Ir at 2.91 Å", "adatom's_Bader_charge_e": 0.52, "adatom's_Hirshfeld_moment_muB": 0.0, "change_in_the_work_function_eV": -0.04, "adatom's_rough_share_of_the_motion_along_the_path": 0.59, "atoms_around_the_adatom_A": "Ge 0.00 0.00 0.00; Ir 0.88 -2.19 0.33; Ir -1.16 1.10 -1.86; Ir 1.59 1.06 -1.78; Ir -2.53 -0.79 -0.59; Ir 0.23 2.98 -0.59; Ir 2.95 -0.91 -0.57; Ir 0.24 -0.82 -3.22; Ir -1.08 -2.68 -1.76; Ir 1.62 -2.76 -1.95; Ir -2.49 3.02 -0.61; Ir -2.47 -0.82 -3.21"}, "end of the exchange": {"energy_over_the_lowest_site_eV": 1.18, "nearest_neighbours_A": "1 Ir at 2.50, 1 Ir at 2.57, 1 Ir at 2.66, 1 Ir at 2.67, 1 Ir at 2.81, 1 Ir at 2.87, 1 Ir at 2.94", "height_over_the_clean_slab's_outermost_atom_A": 0.27, "most_displaced_atom_of_the_slab": "Ir, by 2.49 Å, with its neighbours 1 Ir at 2.46, 1 Ge at 2.50, 1 Ir at 2.50, 1 Ir at 2.70, 1 Ir at 2.72 Å", "place": "in the place of the atom that it pushed out", "adatom's_Bader_charge_e": 0.56, "adatom's_Hirshfeld_moment_muB": 0.0, "change_in_the_work_function_eV": -0.07, "atoms_around_the_adatom_A": "Ge 0.00 0.00 0.00; Ir 1.59 -1.69 0.92; Ir -2.55 0.02 -0.25; Ir -1.15 -1.88 -1.49; Ir -1.14 1.94 -1.45; Ir 1.57 1.87 -1.39; Ir 0.23 0.01 -2.86; Ir 1.59 -1.91 -1.57; Ir 3.03 -0.04 -0.21; Ir 0.24 -3.75 -0.24; Ir -2.48 0.03 -2.87; Ir 0.23 3.85 -0.27; Ir 2.93 0.03 -2.88"}}, "clean_surface": {"work_function_eV": {"PBEsol": 5.07, "r²SCAN+rVV10": 5.05, "RPBE": 4.83}, "top_layer's_d_band_centre_from_the_Fermi_level_eV": {"PBEsol": {"Ir": -2.09}}, "largest_Hirshfeld_moment_of_an_atom_muB": {"PBEsol": 0.0, "r²SCAN+rVV10": 0.41, "RPBE": 0.0}}, "free_atom": {"moment_muB": {"PBEsol": 2.0, "r²SCAN+rVV10": 2.0, "RPBE": 2.0}}, "notes_on_the_results": {"doubts": ["For the lowest site, saddle of the hop in the easiest direction, saddle of the hop in another direction, saddle of the exchange and clean slab, the program warned in r²SCAN+rVV10 that it couldn't confirm the electronic state as the lowest.", "The clean slab is magnetic in r²SCAN+rVV10 (up to 0.41 μB on an atom), but not in PBEsol and RPBE. That magnetism may be an error of the functional, which its values then carry."]}, "run_times": ["r²SCAN+rVV10 relaxation of a bulk metal in the DFT code (1 atoms): 12 s on 8 vCPUs (AMD EPYC).", "r²SCAN+rVV10 relaxation of a clean slab (84 atoms): 2,723 s on 16 vCPUs (AMD EPYC).", "PBEsol relaxation of a bulk metal in the DFT code (1 atoms): 8 s on 8 vCPUs (AMD EPYC).", "PBEsol relaxation of a clean slab, 2 runs (84 atoms): 101 to 340 s each on 16 vCPUs (AMD EPYC).", "search for sites and paths on the learned potential PET-MAD-S v1.6.0 (85 atoms): 328 s on 8 vCPUs (Intel Xeon).", "PBEsol single points that steer the search in the DFT code, 3 runs (85 atoms): 10 to 42 s each on one H100.", "search for sites and paths on the learned potential PET-OMAD-S v1.0.0, corrected to the DFT points so far, 3 runs (85 atoms): 95 to 371 s each on 8 vCPUs (AMD EPYC, Intel Xeon).", "PBEsol points that settle a minimum, and its search for lower states, in the DFT code, 2 runs (85 atoms): 34 to 36 s each on one H100.", "PBEsol points that settle a saddle, and its search for lower states, in the DFT code, 3 runs (85 atoms): 33 to 40 s each on one H100.", "PBEsol single point of a clean slab, with the search for lower states, in the DFT code (84 atoms): 331 s on 16 vCPUs (AMD EPYC).", "PBEsol states of a free atom in the DFT code (1 atoms): 44 s on 8 vCPUs (Intel Xeon).", "PBEsol single points for the adatom's vibrations in the DFT code, 3 runs (85 atoms): 21 to 42 s each on one H100.", "r²SCAN+rVV10 single point of a clean slab, with the search for lower states, in the DFT code (84 atoms): 2,561 s on 16 vCPUs (AMD EPYC).", "r²SCAN+rVV10 states of a free atom in the DFT code (1 atoms): 449 s on 8 vCPUs (Intel Xeon).", "r²SCAN+rVV10 points that settle a minimum, and its search for lower states, in the DFT code (85 atoms): 95 s on one H100.", "r²SCAN+rVV10 points that settle a saddle, and its search for lower states, in the DFT code, 3 runs (85 atoms): 115 to 122 s each on one H100.", "RPBE relaxation of a bulk metal in the DFT code (1 atoms): 9 s on 8 vCPUs (AMD EPYC).", "RPBE relaxation of a clean slab, 2 runs (84 atoms): 121 to 388 s each on 16 vCPUs (AMD EPYC).", "RPBE single point of a clean slab, with the search for lower states, in the DFT code (84 atoms): 353 s on 16 vCPUs (AMD EPYC).", "RPBE states of a free atom in the DFT code (1 atoms): 73 s on 8 vCPUs (AMD EPYC 9755).", "RPBE points that settle a minimum, and its search for lower states, in the DFT code (85 atoms): 32 s on one H100.", "RPBE points that settle a saddle, and its search for lower states, in the DFT code, 3 runs (85 atoms): 35 to 39 s each on one H100."]}